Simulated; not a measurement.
{"formula": "Cs3AuO", "space_group": "P6_3/mmc", "property": "lattice thermal conductivity", "of": {"temperature_K": 600}, "method": {"name": "the phonons' Boltzmann equation with three-phonon, four-phonon and isotope scattering, and wave-like tunnelling between branches, on forces from r²SCAN+rVV10", "program": "The DFT code, phono3py 4.13 and FourPhonon 1.3, with our own scripts for the force constants", "known_error": "In our tests near 300 K, some in PBEsol, crystals that were too anharmonic for this method or had imaginary modes came out at 0.3 to 4 times the measured value."}, "notes": ["Wavevectors q are in the reciprocal axes of the conventional cell.", "The values leave out spin–orbit coupling.", "The remaining notes are on the crystal's structure and ground state.", "In our tests on compounds of Rh, Ir, Pd, Pt or Au with oxygen or a halogen, the gap in r²SCAN+rVV10 was typically 30 to 50% narrower than HSE06's, which may itself be too wide."], "caution": "Some of these results are doubtful; see the notes after them.", "structure": {"cell": {"a": 7.7, "c": 6.928}, "sites": [["Cs", "6h", 0.8376, 0.6752, 0.25], ["Au", "2c", "1/3", "2/3", 0.25], ["O", "2a", 0, 0, 0]], "relaxed_in": "r²SCAN+rVV10", "starting_structure": "a measured one from the Crystallography Open Database"}, "values": {"conductivity_W_per_m_K": null}, "ground_state": {"method": "r²SCAN+rVV10", "program": "dft", "energy_above_hull_meV_per_atom": 0, "magnetic_order": "none"}, "notes_on_the_results": {"notes": ["The conductivity isn't settled, since in displacements as large as thermal motion's at 600 K the cubic forces are 37.7% of the harmonic ones, and we trust force constants of the lattice at rest only up to 30%. The fitted force constants give no imaginary phonon.", "Its phonons' widths are on average 27.1% of their frequencies, counting none as over 100%, where we trust this perturbation theory only up to 8%. Without four-phonon scattering, whose calculated rates are unsure once they are so high, the mean width would be 15.1%. The solution itself came to 0.26 W/(m K), as a mean over directions. That and the figures below may be far off, and count as no values. In our tests, crystals that were too anharmonic mostly came out at 0.4 to 0.9 times their measured conductivities, but CuI at 4 times. The force constants were fitted to the forces in 68 randomly displaced supercells, with Born charges found by perturbation theory with r²SCAN.", "By direction, the solution came to 0.18 W/(m K) in the plane of a and b, and 0.41 along c.", "The heat capacity is 1.16 MJ/(m³ K). In displacements as large as classical thermal motion's, the cubic forces are 38% of the harmonic ones. The strongest bonds set that figure, which says little of a loosely held atom. Over all the modes, most of which carry little heat, the phonons' widths are on average 27.1% of their frequencies, and would be 15.1% without four-phonon scattering. Four-phonon collisions make 33% of the scattering of those that carry the heat.", "Half of the heat is carried by phonons below 45 cm⁻¹, and nine tenths below 225, in a spectrum that reaches 336 and whose widest gap runs from 124 to 171. Half is carried by free paths of over 0.74 nm, in modes that hold 6.4% of the heat capacity. Half is carried by phonons that are faster than 1.4 km/s, and half by those that live longer than 0.71 ps. These medians follow whichever modes still carry the heat, so more scattering can raise them. Those figures are of the mean over directions. In the worst one, half of the heat is carried by modes that hold 0.77% of the heat capacity, and the carriers' velocities have a median component that way of 0.89 km/s, and their lifetimes a median of 1.6 ps. In the best, those are 5.6%, 1.6 km/s and 0.62 ps.", "By frequency, in steps of 50 cm⁻¹ from zero, the shares of the heat are 53, 27, 2, 3, 10 and 5%, with 2% above 300. By branch, counted from the lowest at each wavevector, the first 6 carry 12, 13, 10, 2, 1 and 2%, and the other 24 together 59%.", "These are the 8 modes with the largest shares of the heat on this mesh of 891 wavevectors, each with its number of equivalent wavevectors, its frequency, speed and lifetime, and their joint share: branch 3 at q = (1/9, 0, 0), ×6, 12 cm⁻¹, 2.2 km/s, 8.7 ps, 4.0%; branch 2 at q = (1/9, 0, 1/11), ×12, 10 cm⁻¹, 1.7 km/s, 7.3 ps, 3.4%; branch 2 at q = (1/9, 0, 0), ×6, 7 cm⁻¹, 1.2 km/s, 14 ps, 2.0%; branch 3 at q = (1/9, 0, 1/11), ×12, 13 cm⁻¹, 1.9 km/s, 3.3 ps, 1.9%; branch 1 at q = (1/9, 1/9, 1/11), ×12, 11 cm⁻¹, 1.9 km/s, 3.1 ps, 1.5%; branch 1 at q = (1/9, 0, 1/11), ×12, 7 cm⁻¹, 1.2 km/s, 6.2 ps, 1.3%; branch 1 at q = (2/9, 0, 1/11), ×12, 11 cm⁻¹, 1.9 km/s, 3.0 ps, 1.3%; branch 2 at q = (1/9, 0, 2/11), ×12, 12 cm⁻¹, 1.7 km/s, 3.5 ps, 1.2%. The modes nearest Γ also stand for the longer waves that the mesh misses, so their shares, and those of the lowest frequencies, depend on the mesh. The four-phonon rates are sampled at random, so the lifetime and share of a mode that is scattered mostly that way can be far off.", "It would be 43% higher without four-phonon scattering, the same with one isotope of each element, and 1% lower by relaxation times, which treat every collision as resisting the flow. Tunnelling between modes gives 41% of it, or 0.10 W/(m K), which is left out of the shares of the heat above. Our own correction for the longest sound waves, which phono3py's mesh samples poorly, gives 4% of the conductivity. In grains of 100 nm, whose walls scatter every phonon, it is 0.25 W/(m K), or 96% as much. That includes 0.10 W/(m K) of tunnelling, which was calculated again with the walls' scattering added to the modes' widths. Of the heat in those grains, tunnelling aside, half is carried below 47 cm⁻¹ and nine tenths below 226, and the lowest three branches carry 33%. With tunnelling, the conductivity within such a grain is 0.18 W/(m K) along a, 0.18 along b and 0.41 along c. Tunnelling isn't calculated again for the mean values without four-phonon scattering and with one isotope of each element, but is held at 0.10 W/(m K).", "By the fitted force constants, the lowest optical mode at Γ is 21 cm⁻¹, moving the atoms mostly perpendicular to c, with 100% of its kinetic energy on Cs; and the lowest mode of the waves that double the cell, at M, is 8 cm⁻¹, moving the atoms mostly along c, with 92% of its kinetic energy on Cs. Under 40 cm⁻¹ the fit can be off by tens of cm⁻¹, and can hide a weak instability. A mode can be low because its atoms are heavy, so these shares needn't show which atom is held most loosely.", "At 600 K its phonons are strongly damped. Heat then also shifts their frequencies, which is left out, and can change the value by a third or more.", "In its harmonic spectrum, by frozen waves, a mode at Γ or on the zone's boundary is too soft, beside the calculation's noise, to be sure of its frequency or that it's real.", "The remaining notes are on the crystal's structure and ground state.", "Its volume ends 5% smaller than in the measured structure from which it began, which is beyond the usual error."]}, "run_times": {"this_property": ["Drawing of randomly displaced supercells: 1 s on 4 vCPUs (AMD EPYC).", "r²SCAN+rVV10 single point, 72 runs: from 10 s (30 atoms, 12 k-points) to 34 s (50 atoms, 12 k-points) on 16 vCPUs (AMD EPYC), summing to 21 min.", "r²SCAN DFPT permittivity and Born charges with their ground state (10 atoms, 4×4×4 k-mesh, further k-points of its own for the field's response): 18 s on 16 vCPUs (AMD EPYC).", "phono3py and FourPhonon, phonon Boltzmann transport with three-phonon scattering and randomly sampled four-phonon processes, after a fit of force constants to given forces (10 atoms, 891 three-phonon q-points): 2.9 min on 16 vCPUs (AMD EPYC).", "Together these used 6.4 vCPU-hours."]}}